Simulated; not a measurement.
{"formula": "Rb5KF6", "space_group": "C2/m", "property": "band gap", "method": {"name": "HSE06, without phonons or spin–orbit coupling, but for the values that name the coupling", "program": "dft"}, "notes": ["Coordinates of k are in the reciprocal axes of the conventional cell."], "values": {"band_gap_eV": 7.72, "gap_type": "indirect, but nearly direct", "valence_top_at": "zone-boundary point k = (0, 1, 0)", "conduction_bottom_at": "Γ", "least_direct_gap_eV": 7.74, "least_direct_gap_at": "Γ", "band_gap_with_spin_orbit_eV": 7.71}, "structure": {"cell": {"a": 6.842, "b": 11.848, "c": 6.838, "beta": 109.49}, "sites": [["Rb", "2a", 0, 0, 0], ["Rb", "4g", 0, 0.3327, 0], ["Rb", "4h", 0, 0.1666, 0.5], ["K", "2d", 0, 0.5, 0.5], ["F", "4i", 0.2583, 0, 0.7448], ["F", "8j", 0.2435, 0.3382, 0.745]], "relaxed_in": "r²SCAN", "starting_structure": "a calculated one from the Alexandria database"}, "ground_state": {"method": "r²SCAN", "program": "dft", "energy_above_hull_meV_per_atom": 4, "band_gap_eV": 6.44, "magnetic_order": "none"}, "notes_on_the_results": {"notes": ["The gap with spin–orbit coupling is HSE06's, less the 0.01 eV that the coupling takes from the gap in r²SCAN on this structure."], "on_the_method": {"known_error": "In our tests on 19 halides to which it gave over 6 eV, HSE06 was 2 eV narrower than the measured gap on average."}}, "run_times": {"this_property": ["HSE06 single point with band energies (12 atoms, 3×3×3 k-mesh, bands at 7 k-points): 17 s on 16 vCPUs (Intel Xeon).", "r²SCAN+SOC single point with band energies (12 atoms, 36 k-points, with a search for the band edges over many further k-points): 23 s on 16 vCPUs (Intel Xeon).", "Together these used 11 vCPU-minutes.", "Of these, the runs added for a study of the band edges with spin–orbit coupling (methods run: r²SCAN+SOC) used 6.1 vCPU-minutes.", "A calculation may also rest on runs that weren't added for it."]}}